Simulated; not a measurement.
{"formula": "PdCu6Ga", "space_group": "P-6m2", "property": "optical response and colour of a metal", "method": {"name": "r²SCAN", "program": "dft", "known_error": "In our tests on 21 metals, its reflectance near 633 nm missed the measured one by 4 percentage points in the median, but by 19 to 28 in copper, TiN and AuAl₂, and in an earlier test by 38 in VN."}, "notes": ["The spectrum is that of independent particles, without local fields or spin–orbit coupling. The free electrons' damping isn't calculated, but taken as 0.1 eV. The transitions between bands are smeared by 0.1 eV, and their lifetimes, which would smooth peaks and dips, are left out.", "A reflectance is a flat surface's at normal incidence, and the colour is that of its mirror reflection in daylight. They and ε are means over polarisations. The film is free-standing and has that mean ε, and the sunlight is AM1.5G. The sphere is far smaller than the wavelength, and a value for a range is a mean over photon energy.", "r²SCAN puts the filled d bands of Cu too high, so any transitions from them begin too low, in a true metal by some tenths of an eV.", "The lowest plasmon is taken as the first energy at which ε₁ rises through zero with an ε₂ under 2, or under 5 if that zero is sharp. The strongest peak of energy loss can lie far higher. Over 8 eV ε₁ often grazes zero, so the plasmon can be many eV wide, and another zero could have counted. Its energy hasn't been tested against measurement."], "structure": {"cell": {"a": 5.181, "c": 4.226}, "sites": [["Pd", "1a", 0, 0, 0], ["Cu", "3j", 0.5017, 0.4983, 0], ["Cu", "3k", 0.8295, 0.1705, 0.5], ["Ga", "1d", "1/3", "2/3", 0.5]], "relaxed_in": "r²SCAN", "starting_structure": "a calculated one from the Alexandria database"}, "values": {"unscreened_plasma_energy_of_free_electrons_eV": 6.13, "least_unscreened_plasma_energy_over_polarisations_eV": 5.83, "polarisation_of_plasmon_and_onset": "along c", "lowest_plasmon_eV": 11.21, "interband_onset_eV": null, "reflectance_percent": {"450 nm": 62, "550 nm": 71, "633 nm": 73, "650 nm": 73}, "permittivity_at_633_nm": {"ε1": -16, "ε2": 19}, "interband_ε2": {"0.5 eV": 127, "0.75 eV": 62, "1 eV": 34, "1.25 eV": 24, "1.5 eV": 26, "2 eV": 17, "3 eV": 8.3, "5 eV": 5.7}, "plasmonic_quality_−ε1/ε2_at_633_nm": 0.89, "colour_CIELAB": {"L*": 87, "a*": -1, "b*": 7, "C*": 7}, "sunlight_absorbed_by_an_opaque_piece_percent": 27, "daylight_through_a_10_nm_film_percent": 25, "width_of_hyperbolic_range_eV": 0.0, "absorption_of_a_small_sphere_in_water_um2_per_um3": {"400 to 700 nm": 19, "700 to 1350 nm": 3.4}, "mean_interband_ε2_from_800_to_2500_nm": 45}, "ground_state": {"method": "r²SCAN", "program": "dft", "energy_above_hull_meV_per_atom": 65, "magnetic_order": "none"}, "notes_on_the_results": {"notes": ["The free electrons' plasma energy is 6.13 eV (5.8 across c and 6.7 along c). The plasmon is given for light polarised along c, where the crystal conducts best. With the transitions between bands, the lowest plasmon lies at 11.21 eV, where that polarisation's ε₁ rises through zero and ε₂, with the free electrons' part, is 1.9.", "For light polarised along c, the ε₂ of the transitions between bands is already over 1 at 0.3 eV, the lowest energy that is looked at, so no onset is given. A clear window, in which it stays under 1 just above the plasmon, is looked for only where the plasmon lies under 5 eV.", "At 633 nm, depending on the polarisation, it reflects 72% across c and 76% along c, a contrast of 5 points by the unrounded values.", "The absorption of a small sphere of it in water has no strong, clear peak between 0.5 and 5 eV, but rises to 72 μm² per μm³ by 5 eV. The sphere's plasmon needs ε₁ near −3.5 and a small ε₂."]}, "run_times": {"this_property": ["r²SCAN single point with independent-particle optics (8 atoms, 810 k-points, 111 bands, k·p interpolation between the k-points): 79 s on 4 vCPUs (AMD EPYC)."]}}